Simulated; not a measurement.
{"formula": "SrMgAgAu2", "space_group": "I-4m2", "property": "relaxed structure and formation energy", "method": {"name": "r²SCAN", "program": "dft", "known_error": "On alloys and other crystals with few anions or none in our tests, it missed measured formation enthalpies by 0.05 eV per atom and volumes by 1.5% on average. Its competing phases and elements may have used any of our builds. Put on one zero, their energies agreed within 0.13 meV per atom in nine of ten, but about one magnetic run in fifty ended in another state."}, "notes": ["A learned potential took the relaxation's first steps, and DFT finished it. No distortion of lower symmetry was looked for, except any that an order of spins or orbitals brings, so the crystal may be unstable against one.", "The values with spin–orbit coupling rest on a further run, with no atom moved. All the others leave it out.", "The hull is built from a list of measured and predicted phases of these elements, in the same method. Most of those were relaxed by a learned potential and then loosely by DFT, which in a few left the potential's cell as it was.", "In our tests the cohesive energies of 22 transition metals missed by 0.4 eV per atom on average, and a compound carries its elements' errors in proportion.", "The states at the Fermi level are averaged over about 0.1 eV.", "The formation energy is relative to fcc Sr (ferromagnetic in r²SCAN, unlike the real metal; the moments lower that metal by about 8 meV per Sr atom), hcp Mg, fcc Ag and fcc Au.", "Our list of phases has no other structure of this formula, so none was compared."], "structure": {"cell": {"a": 4.197, "c": 13.032}, "sites": [["Sr", "2a", 0, 0, 0], ["Mg", "2c", 0, 0.5, 0.25], ["Ag", "2d", 0, 0.5, 0.75], ["Au", "4e", 0, 0, 0.3931]], "relaxed_in": "r²SCAN", "before_relaxation": {"source": "a calculated one from the Alexandria database", "space_group": "I-4m2", "cell": {"a": 4.24, "c": 13.139}, "sites": [["Sr", "2a", 0, 0, 0], ["Mg", "2c", 0, 0.5, 0.25], ["Ag", "2d", 0, 0.5, 0.75], ["Au", "4e", 0, 0, 0.3934]]}}, "values": {"formation_energy_eV_per_atom": -0.565, "energy_above_hull_meV_per_atom": 25, "cohesive_energy_eV_per_atom": 3.21, "band_gap_eV": 0.0, "states_at_fermi_level_per_eV_per_atom": 0.35, "unenhanced_sommerfeld_coefficient_mJ_per_K2_per_mol_of_atoms": 0.83, "density_g_per_cm3": 8.88, "volume_Å3_per_atom": 22.95, "magnetic_order": "none", "formation_energy_with_spin_orbit_eV_per_atom": -0.568, "band_gap_with_spin_orbit_eV": 0.0, "states_at_fermi_level_with_spin_orbit_per_eV_per_atom": 0.35, "dimensions_of_bonding": 3, "is_polar": false, "nearest_neighbours_Å": {"Au–Au": 2.79, "Ag–Au": 2.81, "Mg–Au": 2.81, "Sr–Au": 3.28}, "neighbours": {"Sr": "8 Au at 3.28 Å", "Mg": "4 Au at 2.81 Å and 4 Ag at 2.97 Å", "Ag": "4 Au at 2.81 Å and 4 Mg at 2.97 Å", "Au": "1 Au at 2.79 Å, 2 Mg at 2.81 Å, 2 Ag at 2.81 Å and 4 Sr at 3.28 Å"}, "shortest_distances_of_other_pairs_Å": {"Sr–Mg": 3.88, "Sr–Ag": 3.88}, "lowest_mixture_of_other_formulas": [{"formula": "SrAgAu", "space_group": "Pnma", "share_of_atoms": 0.6, "formation_energy_eV_per_atom": -0.576, "structure_is_by_analogy": true}, {"formula": "MgAu", "space_group": "Pm-3m", "share_of_atoms": 0.4, "formation_energy_eV_per_atom": -0.61, "structure_is_from": "the Materials Project"}], "energy_above_that_mixture_meV_per_atom": 25}, "notes_on_the_results": {"notes": ["No lower state came from starting with parallel spins."]}, "run_times": {"relaxation_and_ground_state": ["The learned potential PET-MAD, first guess at the structure, which DFT may not use (5 atoms): 11 s on 4 vCPUs (Intel Xeon).", "r²SCAN single point, 5 runs (5 atoms): from 9 s (288 k-points, light settings) to 17 s (800 k-points) on 4 vCPUs (AMD EPYC), summing to 64 s.", "r²SCAN relaxation (5 atoms, 400 k-points, 4 steps): 16 s on 4 vCPUs (AMD EPYC).", "r²SCAN single point with band energies (5 atoms, 400 k-points, bands at 184 k-points): 29 s on 4 vCPUs (AMD EPYC).", "r²SCAN single point with density of states (5 atoms, 147 k-points, 1,176-point k-mesh for the density of states): 17 s on 4 vCPUs (AMD EPYC).", "r²SCAN+SOC single point with density of states (5 atoms, 147 k-points, 1,176-point k-mesh for the density of states): 16 s on 16 vCPUs (AMD EPYC).", "Together these used 13 vCPU-minutes."]}}